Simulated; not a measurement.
{"formula": "Ba2Ca2Sb2S", "space_group": "I4/mmm", "property": "Seebeck coefficient against doping and temperature", "of": {"carriers": "holes"}, "method": {"name": "Boltzmann equation at a constant relaxation time, on HSE06's bands with spin–orbit coupling, as our own script fitted them to its levels and r²SCAN's", "program": "The DFT code and BoltzTraP2 26.3.1", "known_error": "In our tests on 16 doped crystals with gaps under 1 eV in r²SCAN, it missed 66 measured coefficients by 20 μV/K in the median, and nine in ten by under 70. Our checks add no k-points between the lines that a note describes, so a value can occasionally be off by several times what they show, above all where many bands cross near an edge, as in a supercell."}, "notes": ["Each mass is that of one parabolic band with as many holes and the same conductivity or Seebeck coefficient. Those are of the holes alone, and count the undoped crystal's own among them.", "The values without an axis are for grains of all orientations side by side.", "While one sign of carrier conducts, the coefficient depends on how the relaxation time changes with energy, and not on its length. The second set of values has scattering in proportion to the density of states, which in doped crystals missed measurements by more, nearly always falling short, and sometimes had the wrong sign.", "The highest power factor is sought among the dopings of 10¹⁷ to 10²¹ per cm³ that give the coefficient the carriers' own sign, and leave the Fermi level within 0.5 eV of the gap.", "Doping only moves the Fermi level in the static crystal's bands, which is crude at 10²¹ per cm³. Phonon drag and polarons are left out, and whether the crystal can be so doped or so heated isn't calculated.", "The remaining notes are on the crystal's structure and ground state.", "Without spin–orbit coupling, a narrow gap in r²SCAN+rVV10 of a compound of Sb, Te, Hg or Tl can be too wide as well as too narrow.", "With spin–orbit coupling a gap in r²SCAN+rVV10 is usually too narrow, so it needn't be nearer the real one than the gap without."], "caution": "Some of these results are doubtful; see the notes after them.", "values": {"net_doping_per_cm3": [1e+18, 1e+19, 1e+20, 1e+21], "seebeck_coefficient_microvolt_per_K": {"300 K": [411, 227, 96, 18], "600 K": [531, 336, 161, 41], "900 K": [528, 396, 209, 68]}, "seebeck_coefficient_with_scattering_by_density_of_states_microvolt_per_K": {"300 K": [328, 140, 31, -14], "600 K": [438, 244, 84, -15], "900 K": [366, 309, 130, -3]}, "seebeck_coefficient_by_axis_microvolt_per_K": {"a": {"300 K": [404, 219, 89, 20], "600 K": [523, 328, 156, 45], "900 K": [517, 392, 207, 73]}, "c": {"300 K": [525, 334, 134, 8], "600 K": [590, 391, 189, 20], "900 K": [590, 422, 223, 43]}}, "conductivity_over_relaxation_time_1e18_per_ohm_m_s": {"300 K": [0.095, 0.9, 6.5, 29], "600 K": [0.067, 0.65, 5.5, 27], "900 K": [0.055, 0.5, 4.5, 25]}, "conductivity_over_relaxation_time_by_axis_1e18_per_ohm_m_s": {"a": {"300 K": [0.13, 1.3, 8.3, 36], "600 K": [0.088, 0.85, 6.9, 34], "900 K": [0.07, 0.64, 5.7, 32]}, "c": {"300 K": [0.017, 0.19, 2.9, 16], "600 K": [0.024, 0.24, 2.6, 14], "900 K": [0.024, 0.22, 2.2, 12]}}, "undoped_seebeck_coefficient_microvolt_per_K": {"600 K": -109, "900 K": -112}, "undoped_seebeck_coefficient_with_scattering_by_density_of_states_microvolt_per_K": {"600 K": -432, "900 K": -343}, "undoped_seebeck_coefficient_by_axis_microvolt_per_K": {"a": {"600 K": -137, "900 K": -146}, "c": {"600 K": null, "900 K": 198}}, "undoped_conductivity_over_relaxation_time_1e18_per_ohm_m_s": {"600 K": 0.00075, "900 K": 0.023}, "undoped_conductivity_over_relaxation_time_by_axis_1e18_per_ohm_m_s": {"a": {"600 K": 0.001, "900 K": 0.032}, "c": {"600 K": 0.00021, "900 K": 0.0068}}, "undoped_carriers_of_each_sign_per_cm3": {"600 K": 4700000000000000.0, "900 K": 1.8e+17}, "fermi_level_below_the_valence_band_top_eV": {"300 K": [-0.05, 0.01, 0.11, 0.36], "600 K": [-0.19, -0.06, 0.08, 0.35], "900 K": [-0.35, -0.17, 0.03, 0.32]}, "conductivity_mass_in_electron_masses": {"300 K": [0.3, 0.31, 0.43, 0.97], "600 K": [0.42, 0.43, 0.51, 1.0], "900 K": [0.56, 0.56, 0.62, 1.1]}, "seebeck_mass_in_electron_masses": {"300 K": [0.53, 0.56, 0.74, 0.6], "600 K": [0.67, 0.68, 0.73, 0.69], "900 K": [0.73, 0.73, 0.75, 0.78]}, "highest_power_factor_over_relaxation_time_1e10_W_per_m_K2_s": {"300 K": 6.3, "600 K": 14, "900 K": 21}, "doping_at_that_power_factor_per_cm3": {"300 K": 6e+19, "600 K": 1e+20, "900 K": 2e+20}, "seebeck_coefficient_at_that_power_factor_microvolt_per_K": {"300 K": 122, "600 K": 158, "900 K": 167}, "gap_of_these_bands_eV": 0.88}, "structure": {"cell": {"a": 5.221, "c": 17.949}, "sites": [["Ba", "4e", 0, 0, 0.1742], ["Ca", "4c", 0, 0.5, 0], ["Sb", "4e", 0, 0, 0.3738], ["S", "2a", 0, 0, 0]], "relaxed_in": "r²SCAN+rVV10", "starting_structure": "a calculated one from the Alexandria database"}, "ground_state": {"method": "r²SCAN+rVV10", "program": "dft", "energy_above_hull_meV_per_atom": 0, "magnetic_order": "none"}, "notes_on_the_results": {"notes": ["The bands are r²SCAN's, corrected by a fit to HSE06's own levels at 42 k-points. Near the edges the fit misses a point that is left out of it by about 2 meV, on average.", "The bands have a gap of 0.88 eV, against a gap of 0.70 eV in r²SCAN with spin–orbit coupling. HSE06 was made self-consistent on a thin k-mesh, which can widen a narrow gap by about 0.05 eV.", "Within 0.3 eV of their top, the valence bands have maxima at the zone-boundary point k = (0, 0, 1) (one valley) and at Γ (one valley, 0.10 eV lower). Here k is in the reciprocal axes of the conventional cell. Valleys with a barrier of under 15 meV between them count as one. Where two bands cross, the interpolation can make the crossing look like a valley.", "The sums count the calculated bands' states within 1.2 eV of the band edges, with BoltzTraP2's limit on the Fermi function's argument (fd._FD_XMAX) set to 60. For the second set, our script finds the mean squared velocity at each energy in bins of 0.005 meV, on up to eight randomly shifted k-meshes.", "BoltzTraP2 interpolated the bands from 176 k-points that symmetry leaves distinct, and misses further points near the edges by about 1 meV. The crystal's lattice planes lie up to 9.0 Å apart, so each k-point near a band edge was put on a line of 12 across the zone, at right angles to those planes. As a check, the sums were repeated with lines of half as many, and with a Fourier series that is smoother from one line to the next, each time with other random shifts. That changes the given tables of Seebeck coefficients and conductivities by 5% or less, with a coefficient's size taken as at least 86 μV/K and at most 500. Any that it changes by over 5%, or doesn't give, is null, as is an axis's coefficient wherever its conductivity is. So is any mass or power factor that rests on one, or itself changes by over 10%, or whose best doping isn't settled.", "The undoped crystal's own electrons and holes change the coefficient by 10 μV/K or more up to 10¹⁸ per cm³ at 900 K, and the second set's often at heavier doping and lower temperature too. Those values hang on the gap, and on giving electrons and holes the same relaxation time.", "The undoped values hang on the gap, and the coefficient above all on the assumption that electrons and holes have the same relaxation time. At 600 K they hold only for a perfect crystal, since a real one's defects can outnumber so few carriers. At 300 K so few carriers cross the gap that they aren't given."]}, "run_times": {"this_property": ["r²SCAN single point, 2 runs (7 atoms): 6 s (36 k-points) and 8 s (147 k-points) on 4 vCPUs (AMD EPYC).", "r²SCAN single point with band energies, 2 runs (7 atoms, 100 k-points): 13 s (bands at 10 k-points) and 20 s (bands at 61 k-points) on 4 vCPUs (AMD EPYC).", "r²SCAN+SOC single point with band energies, 4 runs (7 atoms, 72 k-points): from 10 s (bands at 21 k-points) to 24 s (bands at 37 k-points) on 16 vCPUs (Intel Xeon), summing to 63 s.", "r²SCAN+SOC single point with band energies (7 atoms, 72 k-points, bands at 6 k-points): 19 s on 4 vCPUs (Intel Xeon).", "Gaussian-process model of a hybrid's correction to the bands, 3 runs: 1 s each on 4 vCPUs (Intel Xeon), summing to 3 s.", "HSE06+SOC single point with band energies, 2 runs (7 atoms, 25 k-points, light settings): 40 s (bands at 16 k-points) and 77 s (bands at 20 k-points) on 16 vCPUs.", "r²SCAN+SOC single point with band energies (7 atoms, 72 k-points, bands at 113 k-points): 25 s on 16 vCPUs (Intel Xeon).", "BoltzTraP2, band interpolation and Boltzmann transport, 3 runs (7 atoms): from 12 s (9 bands, 176 irreducible k-points) to 20 s (8 bands, 124 irreducible k-points) on 4 vCPUs (AMD EPYC), summing to 51 s.", "BoltzTraP2, band interpolation and search for valleys (7 atoms, 9 bands, 69 irreducible k-points): 5 s on 4 vCPUs (AMD EPYC).", "Together these used 63 vCPU-minutes."]}}